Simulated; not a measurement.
{"formula": "BeTe", "space_group": "F-43m", "property": "Bader charges", "method": {"name": "r²SCAN, with Bader's analysis of the density", "program": "our DFT code", "known_error": "In our tests on over 100 crystals, our DFT code's and VASP's mean charges of an element differed by 0.01 e in the median, and by about 0.3 e at most, in perchlorates, where our DFT code's match a calculation with all the electrons."}, "notes": ["A Bader charge is not an oxidation state: in a salt it's usually smaller, and in an alloy it also counts how the atoms share the space.", "Our own script averages the atoms' charges, and gives any maximum of the density on a bond between two like atoms of a non-metal or metalloid to those atoms.", "The values leave out spin–orbit coupling.", "The remaining notes are on the crystal's structure and ground state.", "The gap in r²SCAN is typically 20 to 30% too narrow, by our tests.", "With spin–orbit coupling a gap in r²SCAN is usually too narrow, so it needn't be nearer the real one than the gap without."], "structure": {"cell": {"a": 5.658}, "sites": [["Be", "4a", 0, 0, 0], ["Te", "4c", 0.25, 0.25, 0.25]], "relaxed_in": "r²SCAN", "starting_structure": "a calculated one from the Materials Project"}, "values": {"mean_charges_e": {"Be": 1.55, "Te": -1.55}, "mean_basin_volumes_Å3": {"Be": 3.0, "Te": 42.2}}, "ground_state": {"method": "r²SCAN", "program": "our DFT code", "energy_above_hull_meV_per_atom": 0, "magnetic_order": "none"}, "run_times": {"this_property": ["Our DFT code, r²SCAN single point with Bader charges (2 atoms, 9×9×9 k-mesh): 3 s on 4 vCPUs (AMD EPYC)."]}}